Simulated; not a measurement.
{"formula": "Cu2O", "space_group": "Pn-3m", "property": "a dopant's or impurity's charge states, levels and formation energy", "of": {"defect": "interstitial Ta"}, "series": ["Guests between the atoms in Cu2O (Pn-3m)", "Ta between the atoms in different crystals"], "results": {"r²SCAN": {"method": {"name": "r²SCAN supercell at one k-point, searched from several starting structures in PBEsol, corrected for its size, and set against HSE06's band edges", "program": "VASP 6.6.1 for the supercells and the alignment of the band edges, and our DFT code for the host's permittivities, gap in HSE06 and competing phases, with our own scripts for the search, the relaxations and the size correction", "known_error": "As it's run here, against 10 measured levels of interstitials (all in Si or Ge), this method was 0.08 eV off on average, or 7% of the gap (18% at worst), where guessing mid-gap is 27% off. Any that it didn't find in the gap (2) count as at its edge. That passed our mark. As it's run here, against 33 measured levels of 4d and 5d metals on a site (21 in Si or Ge), this method was 0.18 eV off on average, or 14% of the gap (35% at worst), and mostly too high, where guessing mid-gap is 26% off. Any that it didn't find in the gap (5) count as at its edge. That passed our mark. The tests of the method as it's run here weren't blind: the calculation, and our rules for which values count, were refined after results on those cases had been seen, though nothing was fitted to them. Formation energies were checked only for 8 interstitial 3d metals in Si, and were 0.43 eV (16%) from measured ones on average, and mostly too low."}, "values": {"stable_charges": null, "transition_levels": null, "formation_energy_with_fermi_level_at_valence_band_top_eV": null, "formation_energy_with_fermi_level_in_mid_gap_eV": null}}, "HSE06": {"method": {"name": "HSE06 supercell at one k-point, with the atoms relaxed from where r²SCAN left them after a search in PBEsol, and corrected for its size", "program": "Our DFT code, after the semilocal runs in VASP 6.6.1, with our own scripts for the search, the relaxations and the size correction", "known_error": "As it's run here, against 9 measured levels of interstitials (all in Si or Ge), this method was 0.13 eV off on average, or 12% of the gap (28% at worst), where guessing mid-gap is 26% off. Any that it didn't find in the gap (2) count as at its edge. That missed our pass mark, since it lacked over a fifth of the levels. It gave no value for 1 more. As it's run here, against 33 measured levels of 4d and 5d metals on a site (21 in Si or Ge), this method was 0.12 eV off on average, or 10% of the gap (32% at worst), and mostly too high, where guessing mid-gap is 26% off. Any that it didn't find in the gap (6) count as at its edge. That passed our mark. The tests of the method as it's run here weren't blind: the calculation, and our rules for which values count, were refined after results on those cases had been seen, though nothing was fitted to them."}, "values": {"stable_charges": null, "transition_levels": null}}, "DD-RSH-CAM": {"method": {"name": "DD-RSH-CAM supercell at one k-point, with the atoms relaxed from where r²SCAN left them after a search in PBEsol, and corrected for its size", "program": "Our DFT code, after the semilocal runs in VASP 6.6.1, with our own scripts for the search, the relaxations and the size correction", "known_error": "As it's run here, against 9 measured levels of interstitials (all in Si or Ge), this method was 0.23 eV off on average, or 20% of the gap (54% at worst), and mostly too high, where guessing mid-gap is 26% off. Any that it didn't find in the gap (2) count as at its edge. That missed our pass mark, since it lacked over a fifth of the levels. It gave no value for 1 more. As it's run here, against 31 measured levels of 4d and 5d metals on a site (21 in Si or Ge), this method was 0.17 eV off on average, or 13% of the gap (32% at worst), and mostly too high, where guessing mid-gap is 25% off. Any that it didn't find in the gap (6) count as at its edge. That passed our mark. It gave no value for 2 more. The tests of the method as it's run here weren't blind: the calculation, and our rules for which values count, were refined after results on those cases had been seen, though nothing was fitted to them."}, "values": {"stable_charges": null, "transition_levels": null}}}, "agreement": "No functional gave this defect settled charges or levels, so there are none to compare.", "structure": {"host": {"relaxed_in": "r²SCAN", "relaxed_by": "our DFT code", "origin_choice": 2, "cell": {"a": 4.247}, "sites": [["Cu", "4b", 0, 0, 0], ["O", "2a", 0.25, 0.25, 0.25]], "starting_structure": "a measured one from the Crystallography Open Database"}}, "notes": {"on all the methods": ["Charges from +3 to +1 were calculated, in a supercell of 54 atoms whose images lie 9.5 Å apart. There, at one mean-value k-point, away from Γ, VASP relaxed four defect structures with PBEsol, and then, with r²SCAN, the best at each charge that the defect held. A relaxation stops, often at its first step in the second functional, once it is predicted to gain under 4 meV more in the first or 8 meV in the second (16 after its first step), and that gain is counted. One that runs out of steps may have up to 50 meV left. The size correction (after Kumagai and Oba) uses a static permittivity of 9.2.", "The defect's levels aren't settled, since at a charge of +3 and +1 a rearrangement reached the far half of the cell. Started from the same rearrangement, the perfect supercell gains nothing that matters in PBEsol, so the rearrangement is the defect's own, and reaches too far for this cell.", "Only its likeliest places were calculated, so a lower one may have been missed.", "A guest that takes a host atom's site, and leaves that atom between the others, can count as this defect too, but the search often misses such forms. The values aren't compared with those of the two as separate defects, which may cost less.", "Every value leaves out spin–orbit coupling, which in r²SCAN narrows the host's gap by 0.09 eV (11%). It is strong in the 5d shell of Ta, so any level or spin that involves that shell is less sure.", "The host was relaxed with its symmetry kept. On a coarser k-mesh that both codes took, VASP's gap with the supercell's PAW files differs from our DFT code's in HSE06 by +0.007 eV (+0.4%), and in DD-RSH-CAM by +0.018 eV (+0.8%).", "DD-RSH-CAM's share of exact exchange comes from the electronic permittivity in r²SCAN, and wasn't made self-consistent. Fitted to the screening in the random-phase approximation on r²SCAN's bands, its inverse range is 1.37 Å⁻¹.", "The search can miss a lower structure. In the quickest 59 settled defects of a random sample, twelve further random starting structures at each charge that they held lowered the least energy at some Fermi level by over 0.1 eV in 8, in r²SCAN's first supercell, and by up to 1.3 eV (26% of that gap). This record's search had no such random structures."], "on r²SCAN": ["The band edges are HSE06's, by our DFT code, 2.0 eV apart, with the top placed by VASP. Aligned by the mean electrostatic potential, HSE06's valence-band top lies 0.82 eV below r²SCAN's, and its conduction-band bottom 0.42 eV above r²SCAN's, whose gap is 0.79 eV with the supercell's settings. Unless it is said below, a deep level stays put while those edges move, so its depth changes by that edge's shift.", "These further numbers aren't settled. States at a charge of +3 and +1 aren't counted, since a rearrangement reached the far half of the cell. If they are counted, then by r²SCAN's own states, at +3 and +1, (+3/+1) lies 0.81 eV above the valence-band top. A carrier in a wide orbital is counted from its band edge there, and moves with it from r²SCAN to HSE06. The energy of so spread a hole depends on the cell. At its one k-point, the perfect crystal's highest filled level lies 0.10 eV below the valence-band top. The formation energy in mid-gap is then 9.22 eV, under the conditions of growth that favour the defect most."], "on HSE06": ["Our DFT code then relaxed the perfect cell and two of the defect's structures in HSE06, on the same lattice. The perfect cell's atoms moved by up to 0.01 Å, which gained 0.01 eV, and the defect's structures were given the same moves beforehand. The valence-band top is the perfect cell's highest level, moved by HSE06's step from its k-point to the true top, and the gap of 2.0 eV is HSE06's by our DFT code.", "These further numbers aren't settled. States at a charge of +3 and +1 aren't counted, since a rearrangement reached the far half of the cell before the hybrid's own relaxation. If they are counted, then by HSE06's own states, at +3 and +1, (+3/+1) lies 0.08 eV above the valence-band top."], "on DD-RSH-CAM": ["Our DFT code then relaxed the perfect cell and two of the defect's structures in DD-RSH-CAM, on the same lattice. The perfect cell's atoms moved by up to 0.01 Å, which gained 0.01 eV, and the defect's structures were given the same moves beforehand. The valence-band top is the perfect cell's highest level, moved by DD-RSH-CAM's step from its k-point to the true top, and the gap of 2.3 eV is DD-RSH-CAM's by our DFT code. DD-RSH-CAM's share of exact exchange falls from 100% at short range to 12% at long range, which is the inverse of the crystal's electronic permittivity, and is half way between at 0.3 Å. In our tests DD-RSH-CAM gives Cu₂O its measured gap, but makes those of CuCl, CuBr and CuI 0.5 to 0.8 eV too wide.", "These further numbers aren't settled. States at a charge of +3 and +1 aren't counted, since a rearrangement reached the far half of the cell before the hybrid's own relaxation. If they are counted, then by DD-RSH-CAM's own states, at +3 and +1, (+3/+1) lies 0.58 eV above the valence-band top."]}, "run_times": ["HSE06 single point, with a search for lower states, in our DFT code (54 atoms): 329 s on 8 vCPUs (AMD EPYC).", "HSE06 relaxation, with a search for lower states, in our DFT code, 3 runs (54 to 55 atoms): 165 to 1,877 s each on 8 vCPUs (AMD EPYC, Intel Xeon).", "HSE06 band edges of the host in our DFT code (6 atoms): 7 s on 16 vCPUs (AMD EPYC).", "DD-RSH-CAM single point, with a search for lower states, in our DFT code (54 atoms): 2,139 s on 8 vCPUs (AMD EPYC).", "DD-RSH-CAM relaxation, with a search for lower states, in our DFT code, 3 runs (54 to 55 atoms): 234 to 1,416 s each on 8 vCPUs (AMD EPYC).", "DD-RSH-CAM band edges of the host in our DFT code (6 atoms): 8 s on 16 vCPUs (AMD EPYC)."]}